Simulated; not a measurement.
{"formula": "CsMg4SbP2", "space_group": "P4/mmm", "property": "effective masses", "method": {"name": "r²SCAN+rVV10 without spin–orbit coupling or phonons, as the bare bands' conductivity masses, averaged over each edge's carriers at 300 K", "program": "The DFT code and BoltzTraP2 26.3.1", "known_error": "In our tests against HSE06 with spin–orbit coupling, r²SCAN's mean masses were 8% off for the electrons of 12 semiconductors and 13% off for the holes of nine, which were mostly too light."}, "notes": ["A carrier's mass is the harmonic mean over directions.", "The distance to the next band is the least at one k-point, among the states within 0.1 eV of the edge.", "Spin–orbit coupling on its heavy atoms can change the masses markedly.", "Coordinates of k are in the reciprocal axes of the conventional cell.", "The remaining notes are on the crystal's structure and ground state.", "The gap in r²SCAN+rVV10 is typically 20 to 30% too narrow, by our tests."], "caution": "Some of these results are doubtful; see the notes after them.", "values": {"electron_mass_mₑ": 0.36, "electron_masses_by_direction_mₑ": {"in the ab plane": 0.35, "along c": 0.38}, "electron_density_of_states_mass_mₑ": 0.36, "effective_density_of_conduction_states_at_300_K_per_cm3": 5.4e+18, "conduction_bottom_at": "M", "distance_to_the_next_conduction_band_eV": 0.96, "hole_mass_mₑ": 2.1, "hole_masses_by_direction_mₑ": {"in the ab plane": 1.8, "along c": 3.2}, "hole_density_of_states_mass_mₑ": 4.8, "effective_density_of_valence_states_at_300_K_per_cm3": 2.7e+20, "valence_top_at": "near k = (0.08, 0.08, 0)", "distance_to_the_next_valence_band_eV": 0.0}, "structure": {"cell": {"a": 4.48, "c": 10.864}, "sites": [["Cs", "1a", 0, 0, 0], ["Mg", "4i", 0, 0.5, 0.3292], ["Sb", "1b", 0, 0, 0.5], ["P", "2h", 0.5, 0.5, 0.217]], "relaxed_in": "r²SCAN+rVV10", "starting_structure": "a calculated one from the Open Quantum Materials Database"}, "ground_state": {"method": "r²SCAN+rVV10", "program": "dft", "energy_above_hull_meV_per_atom": 77, "magnetic_order": "none"}, "notes_on_the_results": {"notes": ["HSE06 puts the valence top at Γ, so the holes' masses may differ from these."]}, "run_times": {"this_property": ["r²SCAN+rVV10 single point with band energies, 2 runs (8 atoms, 75 k-points): 7 s (bands at 1 k-point) and 10 s (bands at 40 k-points) on 4 vCPUs (Intel Xeon).", "r²SCAN+rVV10 single point with band energies, 5 runs (8 atoms, 75 k-points): from 6 s (bands at 184 k-points) to 10 s (bands at 245 k-points) on 16 vCPUs (Intel Xeon), summing to 39 s.", "BoltzTraP2, band interpolation and Boltzmann transport (8 atoms, 4 bands, 686 irreducible k-points): 21 s on 4 vCPUs (AMD EPYC).", "Together these used 13 vCPU-minutes."]}}